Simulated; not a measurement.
{"formula": "Cu2O(SeO4)", "space_group": "C2/m", "property": "electric field gradients and quadrupole couplings", "method": {"name": "r²SCAN+U (U = 3 eV on Cu)", "program": "dft", "known_error": "In our tests on 74 crystals, none a known magnet or with a U, 83 quadrupole couplings lay typically 10% from the measured ones, but small ones can be far off, and in four salts with nearly degenerate d orbitals Fe's Mössbauer splittings were mostly 1.6 to 3 times too large."}, "notes": ["The gradients are for atoms at rest. Vzz is the tensor's principal value of largest size. A coupling is the size of eQVzz/h, for the isotope's tabulated quadrupole moment Q (Stone, IAEA, INDC(NDS)-0833, 2021). A site's number counts its element's sites in the structure's order.", "The gradients are those of the magnetic state, whose order, uneven filling of the orbitals or slight distortion can give a site a gradient or an asymmetry that the structure's symmetry forbids. Where it makes a site's atoms differ, the largest is given. An NQR line leaves out the hyperfine field of that order, which would split it.", "The remaining notes are on the crystal's structure and ground state.", "In our tests on ten oxides and oxychlorides of divalent Cu, the gap in r²SCAN with a U missed measured ones by 0.4 eV on average, and was from 1.0 too narrow to 0.4 too wide.", "r²SCAN+U can choose the wrong magnetic order, or give one to a crystal that really has none."], "caution": "Some of these results are doubtful; see the notes after them.", "values": {"sites": {"Cu1": {"Vzz_1e21_V_per_m2": -14.0, "asymmetry": 0.51, "Vzz_axis": "at 88° to its shortest bond (to O)", "isotope": "63Cu", "quadrupole_coupling_size_MHz": 74.6, "highest_NQR_line_MHz": 38.9}, "Cu2": {"Vzz_1e21_V_per_m2": 20.4, "asymmetry": 0.22, "Vzz_axis": "towards a neighbouring O", "isotope": "63Cu", "quadrupole_coupling_size_MHz": 108, "highest_NQR_line_MHz": 54.6}, "Se": {"Vzz_1e21_V_per_m2": 2.89, "asymmetry": 1.0}, "O1": {"Vzz_1e21_V_per_m2": -2.39, "asymmetry": 0.52, "isotope": "17O", "quadrupole_coupling_size_MHz": 1.48, "highest_NQR_line_MHz": 0.424}, "O2": {"Vzz_1e21_V_per_m2": 18.3, "asymmetry": 0.11, "isotope": "17O", "quadrupole_coupling_size_MHz": 11.3, "highest_NQR_line_MHz": 3.38}, "O3": {"Vzz_1e21_V_per_m2": 18.1, "asymmetry": 0.09, "isotope": "17O", "quadrupole_coupling_size_MHz": 11.2, "highest_NQR_line_MHz": 3.35}, "O4": {"Vzz_1e21_V_per_m2": 16.9, "asymmetry": 0.36, "isotope": "17O", "quadrupole_coupling_size_MHz": 10.5, "highest_NQR_line_MHz": 3.06}}}, "structure": {"cell": {"a": 9.475, "b": 6.396, "c": 7.856, "beta": 121.6}, "sites": [["Cu", "4e", 0.25, 0.25, 0], ["Cu", "4i", 0.0637, 0, 0.2088], ["Se", "4i", 0.3998, 0, 0.6835], ["O", "4i", 0.1527, 0, 0.0258], ["O", "4i", 0.286, 0, 0.4394], ["O", "4i", 0.2986, 0, 0.7992], ["O", "8j", 0.0213, 0.2895, 0.7471]], "relaxed_in": "r²SCAN+U (U = 3 eV on Cu)", "starting_structure": "a calculated one from the Open Quantum Materials Database"}, "ground_state": {"method": "r²SCAN+U", "program": "dft", "energy_above_hull_meV_per_atom": 11, "magnetic_order": "antiferromagnetic"}, "notes_on_the_results": {"notes": ["By Löwdin's projections, Cu1's d orbitals hold 9.25 electrons, and dxy + dx²−y² − (dxz + dyz)/2 − dz² is −0.62, with z along the axis of Vzz; Cu2's d orbitals hold 9.26 electrons, and dxy + dx²−y² − (dxz + dyz)/2 − dz² is +0.67, with z along the axis of Vzz. These counts move charge from anions to cations, so they compare only between sites with like neighbours, and to about 0.03 electron. A positive imbalance makes Vzz more positive, but uneven p orbitals, which aren't counted, often outweigh it.", "Where the asymmetry is near 1, Vzz's sign and axis say little.", "The remaining notes are on the crystal's structure and ground state.", "In rougher runs, whose k-points may differ, another magnetic order has nearly the lowest one's energy, and a gap in r²SCAN+U that is about 0.4 eV narrower.", "In its magnetic order, a distortion shifts atoms by up to 0.01 Å, which is averaged out in the structure that is given.", "The electrons with a U may settle in several states, and this is the lowest that a search found in this cell."]}, "run_times": {"this_property": ["r²SCAN+U single point with electric field gradients (32 atoms, 96 k-points, spin-polarised): 78 s on 16 vCPUs (AMD EPYC).", "r²SCAN+U single point (32 atoms, 96 k-points, spin-polarised): 86 s on 16 vCPUs (AMD EPYC).", "Together these used 44 vCPU-minutes."]}}